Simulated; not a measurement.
{"formula": "YFe4P12", "space_group": "Im-3", "property": "plasma frequency and Fermi velocity", "method": {"name": "r²SCAN", "program": "The DFT code and BoltzTraP2 26.3.1", "known_error": "In our tests on 28 metals, its plasma frequencies missed the measured ones by 13% in the median and were mostly too high, most of all in the magnets Fe and FeSn, at 1.7 and 2.6 times the measured."}, "notes": ["BoltzTraP2 interpolated the bands from 57 irreducible k-points. The sums over the Fermi surface are at 300 K, without spin–orbit coupling. The plasma frequency is Drude's, unscreened. All electrons are taken to have one mean free path λ, which isn't calculated. Correlations that make electrons heavier are left out.", "The remaining notes are on the crystal's structure and ground state.", "r²SCAN puts the magnetic metals Cr, Fe and Co too low in energy beside many of their compounds, so one that has been made can seem unstable, most of all where that element is among its competing phases."], "values": {"plasma_frequency_eV": 1.6, "rms_fermi_velocity_1e5_m_per_s": 1.73, "resistivity_times_mean_free_path_1e-16_ohm_m2": 38.7}, "structure": {"cell": {"a": 7.757}, "sites": [["Y", "2a", 0, 0, 0], ["Fe", "8c", 0.25, 0.25, 0.25], ["P", "24g", 0, 0.1499, 0.3521]], "relaxed_in": "r²SCAN", "starting_structure": "a calculated one from the Materials Cloud three-dimensional crystals database, as copied in the data set Massive Atomic Diversity"}, "ground_state": {"method": "r²SCAN", "program": "dft", "energy_above_hull_meV_per_atom": 31, "magnetic_order": "none"}, "run_times": {"this_property": ["r²SCAN single point with band energies (17 atoms, 6×6×6 k-mesh, bands at 24 k-points): 15 s on 4 vCPUs (AMD EPYC).", "r²SCAN single point with band energies, 2 runs (17 atoms, 6×6×6 k-mesh): 8 s (bands at 57 k-points) and 21 s (bands at 320 k-points) on 16 vCPUs (AMD EPYC).", "BoltzTraP2, band interpolation and Boltzmann transport, 2 runs (17 atoms): 3 s (7 bands, 24 irreducible k-points) and 4 s (9 bands, 57 irreducible k-points) on 4 vCPUs (AMD EPYC).", "Together these used 9.2 vCPU-minutes."]}}